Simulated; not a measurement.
{"series": "The Te–Zr system: Hall coefficients", "what_changes": "the structure, and the share of Zr where the formulas differ", "about": "These values are gathered from the members' own records, and the series may have further members that aren't given here. A pair of members is compared in the methods that have both. The methods disagree on it if two put it in opposite orders, each by more than any stated margin, and it's otherwise too close to tell if one is within that margin. Signs are counted likewise. A percentage is null where the mean size is within the margin. Agreement between methods doesn't show that they're right.", "quantities": [{"quantity": "the mean weak-field Hall coefficient at 295 K, for equal mean free paths, in 1e-10 m³/C", "methods_and_checks": ["Plane-wave PAW DFT, on perfect crystals at zero pressure, some of which may really be disordered, or stable only at another pressure or temperature. The main method is r²SCAN. Every method takes the main one's 0 K lattice. The transport is semiclassical, and the scattering isn't calculated: all states are assumed to have equal paths. The mean is a third of the Hall tensor's trace, and is negative for electrons. Our Hall coefficients missed their lab check, which was fixed beforehand for equal paths. In 15 nonmagnetic compounds at room temperature, two of them silicides and none an aluminide, the main method's differed from the measured ones by a median 59%, with one sign wrong, and 5 of 14 elements' signs were wrong too. For equal times the compounds' differed by 57%, with no sign wrong. With the phonons' own scattering they differed by 39%, with no sign wrong, in the 14 that gave a value. Most of the measurements are of films or were read off figures, and three doubtful ones were left out. Other studies of three of our worst misses, which we looked for only afterwards, differ from those used by up to tenfold and lie nearer to ours, so these figures may overstate our errors up to twofold."], "members": [{"member": "ZrTe3 (P2_1/m)", "note": "Dispersion may matter to its structure, and was left out, so any weakly bound layers or chains may lie too far apart. For a field along at least one axis, the Hall coefficient's sign depends on the scattering. In r²SCAN its ρλ differs 26-fold between directions, so a polycrystal's Hall coefficient can lie far from this mean. In r²SCAN, PBEsol, LAK, HSE06 and r²SCAN with spin–orbit coupling it conducts so poorly in some direction that the Hall components with the current or the Hall voltage along it, and so their mean, may be numerically unsure.", "r²SCAN": -21.6, "PBEsol": -12.0, "LAK": -30.2, "HSE06": -39.9, "r²SCAN with spin–orbit coupling": -11.3}, {"member": "ZrTe (P-6m2)", "note": "In r²SCAN, PBEsol, LAK, HSE06 and r²SCAN with spin–orbit coupling its Fermi surface is small, so a slight shift of its bands or slight doping could change these values greatly. For a field along at least one axis, the Hall coefficient's sign depends on the scattering.", "r²SCAN": 103.0, "PBEsol": 148.0, "LAK": 102.0, "HSE06": 84.8, "r²SCAN with spin–orbit coupling": 128.0}, {"member": "ZrTe (Pnma)", "r²SCAN": -11.5, "PBEsol": -10.2, "LAK": -11.6, "HSE06": -13.1, "r²SCAN with spin–orbit coupling": -12.7}, {"member": "Zr5Te4 (I4/m)", "note": "In HSE06 the program warned of a possible lower state, with a gap or unpaired spins, though true metals can get that warning too. None was searched for. For a field along at least one axis, the Hall coefficient's sign depends on the scattering. In r²SCAN its bands' parts of the mean Hall coefficient for equal paths nearly cancel, so unequal scattering could change even its sign.", "r²SCAN": 1.38, "PBEsol": 2.17, "LAK": 1.33, "HSE06": 1.31, "r²SCAN with spin–orbit coupling": 1.5}, {"member": "Zr3Te (I-4)", "note": "In HSE06 the program warned of a possible lower state, with a gap or unpaired spins, though true metals can get that warning too. None was searched for. In r²SCAN its bands' parts of the mean Hall coefficient for equal paths nearly cancel, so unequal scattering could change even its sign.", "r²SCAN": 0.462, "PBEsol": -2.65, "LAK": 1.56, "HSE06": 3.31, "r²SCAN with spin–orbit coupling": 0.524}], "agreement": {"margin": 0.05, "all methods": {"on_each_member's_sign": {"agree": 4, "disagree": 1}, "on_each_pair's_order": {"agree": 8, "disagree": 2}}, "PBEsol against r²SCAN": {"on_each_member's_sign": {"agree": 4, "disagree": 1}, "on_each_pair's_order": {"agree": 10, "disagree": 0}, "mean_difference": 10.7, "mean_absolute_difference_as_percent_of_the_mean_size": 43.4, "mean_absolute_difference_in_changes_between_members_as_percent_of_their_mean_size": 40.1}, "LAK against r²SCAN": {"on_each_member's_sign": {"agree": 5, "disagree": 0}, "on_each_pair's_order": {"agree": 9, "disagree": 1}, "mean_difference": -1.73, "mean_absolute_difference_as_percent_of_the_mean_size": 7.9, "mean_absolute_difference_in_changes_between_members_as_percent_of_their_mean_size": 7.8}, "HSE06 against r²SCAN": {"on_each_member's_sign": {"agree": 5, "disagree": 0}, "on_each_pair's_order": {"agree": 9, "disagree": 1}, "mean_difference": -7.06, "mean_absolute_difference_as_percent_of_the_mean_size": 29.7, "mean_absolute_difference_in_changes_between_members_as_percent_of_their_mean_size": 23.1}, "r²SCAN with spin–orbit coupling against r²SCAN": {"on_each_member's_sign": {"agree": 5, "disagree": 0}, "on_each_pair's_order": {"agree": 9, "disagree": 1}, "mean_difference": 6.86, "mean_absolute_difference_as_percent_of_the_mean_size": 26.6, "mean_absolute_difference_in_changes_between_members_as_percent_of_their_mean_size": 23.9}}}, {"quantity": "the mean weak-field Hall coefficient at 295 K, for equal relaxation times, in 1e-10 m³/C", "methods_and_checks": ["Plane-wave PAW DFT, on perfect crystals at zero pressure, some of which may really be disordered, or stable only at another pressure or temperature. The main method is r²SCAN. Every method takes the main one's 0 K lattice. The transport is semiclassical, and the scattering isn't calculated: all states are assumed to have equal times. The mean is a third of the Hall tensor's trace, and is negative for electrons. Our Hall coefficients missed their lab check, which was fixed beforehand for equal paths. In 15 nonmagnetic compounds at room temperature, two of them silicides and none an aluminide, the main method's differed from the measured ones by a median 59%, with one sign wrong, and 5 of 14 elements' signs were wrong too. For equal times the compounds' differed by 57%, with no sign wrong. With the phonons' own scattering they differed by 39%, with no sign wrong, in the 14 that gave a value. Most of the measurements are of films or were read off figures, and three doubtful ones were left out. Other studies of three of our worst misses, which we looked for only afterwards, differ from those used by up to tenfold and lie nearer to ours, so these figures may overstate our errors up to twofold."], "members": [{"member": "ZrTe3 (P2_1/m)", "note": "Dispersion may matter to its structure, and was left out, so any weakly bound layers or chains may lie too far apart. For a field along at least one axis, the Hall coefficient's sign depends on the scattering. In r²SCAN its ρλ differs 26-fold between directions, so a polycrystal's Hall coefficient can lie far from this mean. In r²SCAN, PBEsol, LAK, HSE06 and r²SCAN with spin–orbit coupling it conducts so poorly in some direction that the Hall components with the current or the Hall voltage along it, and so their mean, may be numerically unsure.", "r²SCAN": -12.7, "PBEsol": -8.3, "LAK": -16.1, "HSE06": -16.7, "r²SCAN with spin–orbit coupling": 0.373}, {"member": "ZrTe (P-6m2)", "note": "In r²SCAN, PBEsol, LAK, HSE06 and r²SCAN with spin–orbit coupling its Fermi surface is small, so a slight shift of its bands or slight doping could change these values greatly. For a field along at least one axis, the Hall coefficient's sign depends on the scattering.", "r²SCAN": 357.0, "PBEsol": 440.0, "LAK": 359.0, "HSE06": 327.0, "r²SCAN with spin–orbit coupling": 395.0}, {"member": "ZrTe (Pnma)", "r²SCAN": -4.66, "PBEsol": -7.09, "LAK": -3.53, "HSE06": -2.42, "r²SCAN with spin–orbit coupling": -6.3}, {"member": "Zr5Te4 (I4/m)", "note": "In HSE06 the program warned of a possible lower state, with a gap or unpaired spins, though true metals can get that warning too. None was searched for. For a field along at least one axis, the Hall coefficient's sign depends on the scattering. In r²SCAN its bands' parts of the mean Hall coefficient for equal paths nearly cancel, so unequal scattering could change even its sign.", "r²SCAN": 4.37, "PBEsol": 4.73, "LAK": 4.12, "HSE06": 4.28, "r²SCAN with spin–orbit coupling": 4.52}, {"member": "Zr3Te (I-4)", "note": "In HSE06 the program warned of a possible lower state, with a gap or unpaired spins, though true metals can get that warning too. None was searched for. In r²SCAN its bands' parts of the mean Hall coefficient for equal paths nearly cancel, so unequal scattering could change even its sign.", "r²SCAN": 1.64, "PBEsol": -1.93, "LAK": 3.07, "HSE06": 3.93, "r²SCAN with spin–orbit coupling": 1.68}], "agreement": {"margin": 0.05, "all methods": {"on_each_member's_sign": {"agree": 3, "disagree": 2}, "on_each_pair's_order": {"agree": 9, "disagree": 1}}, "PBEsol against r²SCAN": {"on_each_member's_sign": {"agree": 4, "disagree": 1}, "on_each_pair's_order": {"agree": 10, "disagree": 0}, "mean_difference": 16.4, "mean_absolute_difference_as_percent_of_the_mean_size": 24.6, "mean_absolute_difference_in_changes_between_members_as_percent_of_their_mean_size": 24.0}, "LAK against r²SCAN": {"on_each_member's_sign": {"agree": 5, "disagree": 0}, "on_each_pair's_order": {"agree": 10, "disagree": 0}, "mean_difference": 0.182, "mean_absolute_difference_as_percent_of_the_mean_size": 2.2, "mean_absolute_difference_in_changes_between_members_as_percent_of_their_mean_size": 1.7}, "HSE06 against r²SCAN": {"on_each_member's_sign": {"agree": 5, "disagree": 0}, "on_each_pair's_order": {"agree": 10, "disagree": 0}, "mean_difference": -5.91, "mean_absolute_difference_as_percent_of_the_mean_size": 10.2, "mean_absolute_difference_in_changes_between_members_as_percent_of_their_mean_size": 9.5}, "r²SCAN with spin–orbit coupling against r²SCAN": {"on_each_member's_sign": {"agree": 4, "disagree": 1}, "on_each_pair's_order": {"agree": 9, "disagree": 1}, "mean_difference": 9.92, "mean_absolute_difference_as_percent_of_the_mean_size": 13.9, "mean_absolute_difference_in_changes_between_members_as_percent_of_their_mean_size": 12.3}}}, {"quantity": "the transverse magnetoresistance at 295 K, in 10 T and for a path of 10 nm, in %", "methods_and_checks": ["Plane-wave PAW DFT, on perfect crystals at zero pressure, some of which may really be disordered, or stable only at another pressure or temperature. The main method is r²SCAN. Every method takes the main one's 0 K lattice. The transport is semiclassical, and the scattering isn't calculated: all states are assumed to have equal paths. It's a mean over three axes at right angles, and has no lab check."], "members": [{"member": "ZrTe3 (P2_1/m)", "note": "Dispersion may matter to its structure, and was left out, so any weakly bound layers or chains may lie too far apart.", "r²SCAN": 2.5, "PBEsol": 2.1, "LAK": 2.5, "HSE06": 2.9, "r²SCAN with spin–orbit coupling": 1.5}, {"member": "ZrTe (P-6m2)", "note": "In r²SCAN, PBEsol, LAK, HSE06 and r²SCAN with spin–orbit coupling its Fermi surface is small, so a slight shift of its bands or slight doping could change these values greatly.", "r²SCAN": 2.8, "PBEsol": 4.0, "LAK": 2.8, "HSE06": 2.1, "r²SCAN with spin–orbit coupling": 3.0}, {"member": "ZrTe (Pnma)", "r²SCAN": 2.0, "PBEsol": 2.3, "LAK": 2.1, "HSE06": 2.1, "r²SCAN with spin–orbit coupling": 3.0}, {"member": "Zr5Te4 (I4/m)", "note": "In HSE06 the program warned of a possible lower state, with a gap or unpaired spins, though true metals can get that warning too. None was searched for.", "r²SCAN": 2.3, "PBEsol": 2.6, "LAK": 2.3, "HSE06": 2.3, "r²SCAN with spin–orbit coupling": 2.2}, {"member": "Zr3Te (I-4)", "note": "In HSE06 the program warned of a possible lower state, with a gap or unpaired spins, though true metals can get that warning too. None was searched for.", "r²SCAN": 3.2, "PBEsol": 4.0, "LAK": 3.0, "HSE06": 2.9, "r²SCAN with spin–orbit coupling": 3.2}], "agreement": {"margin": 0.01, "all methods": {"on_each_member's_sign": {"agree": 5, "disagree": 0}, "on_each_pair's_order": {"agree": 2, "disagree": 5, "too_close_to_tell": 3}}, "PBEsol against r²SCAN": {"on_each_member's_sign": {"agree": 5, "disagree": 0}, "on_each_pair's_order": {"agree": 7, "disagree": 2, "too_close_to_tell": 1}, "mean_difference": 0.44, "mean_absolute_difference_as_percent_of_the_mean_size": 23.4, "mean_absolute_difference_in_changes_between_members_as_percent_of_their_mean_size": 127.6}, "LAK against r²SCAN": {"on_each_member's_sign": {"agree": 5, "disagree": 0}, "on_each_pair's_order": {"agree": 10, "disagree": 0}, "mean_difference": -0.02, "mean_absolute_difference_as_percent_of_the_mean_size": 2.3, "mean_absolute_difference_in_changes_between_members_as_percent_of_their_mean_size": 20.7}, "HSE06 against r²SCAN": {"on_each_member's_sign": {"agree": 5, "disagree": 0}, "on_each_pair's_order": {"agree": 6, "disagree": 2, "too_close_to_tell": 2}, "mean_difference": -0.1, "mean_absolute_difference_as_percent_of_the_mean_size": 11.7, "mean_absolute_difference_in_changes_between_members_as_percent_of_their_mean_size": 89.7}, "r²SCAN with spin–orbit coupling against r²SCAN": {"on_each_member's_sign": {"agree": 5, "disagree": 0}, "on_each_pair's_order": {"agree": 6, "disagree": 3, "too_close_to_tell": 1}, "mean_difference": 0.02, "mean_absolute_difference_as_percent_of_the_mean_size": 18.0, "mean_absolute_difference_in_changes_between_members_as_percent_of_their_mean_size": 148.3}}}]}